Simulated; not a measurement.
{"formula": "Rh2NbIn", "space_group": "I4/mmm", "property": "plasma frequency and Fermi velocity", "method": {"name": "r²SCAN", "program": "The DFT code and BoltzTraP2 26.3.1", "known_error": "In our tests on 28 metals, its plasma frequencies missed the measured ones by 13% in the median and were mostly too high, most of all in the magnets Fe and FeSn, at 1.7 and 2.6 times the measured."}, "notes": ["BoltzTraP2 interpolated the bands from 1881 irreducible k-points. The sums over the Fermi surface are at 300 K, without spin–orbit coupling. The plasma frequency is Drude's, unscreened. All electrons are taken to have one mean free path λ, which isn't calculated. Correlations that make electrons heavier are left out."], "structure": {"cell": {"a": 4.156, "c": 7.426}, "sites": [["Rh", "4d", 0, 0.5, 0.25], ["Nb", "2a", 0, 0, 0], ["In", "2b", 0, 0, 0.5]], "relaxed_in": "r²SCAN", "starting_structure": "a calculated one from the Open Quantum Materials Database"}, "values": {"plasma_frequency_eV": 3.06, "rms_fermi_velocity_1e5_m_per_s": 3.32, "resistivity_times_mean_free_path_1e-16_ohm_m2": 20.9, "lowest_plasma_frequency_eV": 2.24, "highest_plasma_frequency_eV": 4.25, "resistivity_times_mean_free_path_along_best_axis_1e-16_ohm_m2": 13.1, "resistivity_times_mean_free_path_along_worst_axis_1e-16_ohm_m2": 29.7}, "ground_state": {"method": "r²SCAN", "program": "dft", "energy_above_hull_meV_per_atom": 0, "magnetic_order": "none"}, "notes_on_the_results": {"notes": ["The plasma frequency is 2.24 eV in the ab plane and 4.25 along c, with a root mean square of 3.06. On their own k-mesh, these sums have 0.52 states per eV and atom at the Fermi level.", "The resistivity times λ is 29.7 × 10⁻¹⁶ Ω m² in the ab plane and 13.1 along c, with a harmonic mean of 20.9."]}, "run_times": {"this_property": ["r²SCAN single point with band energies, 6 runs (4 atoms, 800 k-points): from 9 s (bands at 114 k-points) to 23 s (bands at 725 k-points) on 4 vCPUs (AMD EPYC), summing to 90 s.", "r²SCAN single point with band energies (4 atoms, 800 k-points, bands at 1,881 k-points): 12 s on 16 vCPUs (AMD EPYC).", "BoltzTraP2, band interpolation and Boltzmann transport, 4 runs (4 atoms, 5 bands): from 8 s (114 irreducible k-points) to 36 s (1,881 irreducible k-points) on 4 vCPUs (AMD EPYC), summing to 61 s.", "Together these used 13 vCPU-minutes."]}}